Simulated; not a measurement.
{"material": "amorphous C₅₀Si₅₀ at 2.617 g/cm³", "family": "covalent amorphous films", "design": {"base": "C", "second": "Si", "second_percent": 50, "third": null, "third_percent": 0, "fourth": null, "fourth_percent": 0, "packing": 101}, "nominal_atomic_percent": {"C": 50.0, "Si": 50.0}, "method": "One cell of this glass, which learned potentials quenched from the melt and DFT then relaxed. One cell's values scatter about the glass's. Springs hindered gas molecules from forming while it was hot, and where there is Si they also hinder any O from bonding to C or H. The density is an input. So fast a quench leaves far more dangling bonds than a real film has, and the composition may really crystallise or unmix. VASP then calculated the cells in r²SCAN+rVV10 at one k-point, without spin. A cell counts as relaxed if no force is over 0.15 eV/Å. A learned potential proposes how the ions follow a strain or a field, and directions in which it slides are pinned. That can leave one cell's modulus a fifth too high. The moduli are Voigt's averages, an upper bound. Neighbours are counted within 0.4 Å of the sum of their covalent radii but not across four-membered rings, and their means are over the atoms other than hydrogen. The mean bond length averages each kind of bond's median, and leaves out bonds to hydrogen. The formation energy is from the elements' crystals and molecules, whose runs had their own cutoff and k-meshes, with no correction. The electrons' responses are plain r²SCAN's. The spectrum is of independent electrons on a finer mesh, with the empty bands raised by HSE06's shift. The index is at 633 nm, from ε∞ in a finite field, with that spectrum's dispersion. A defect's absorption can pull a cell's index below √ε∞.", "check_against_measurements": {"summary": "Against measurements on deposited films, at their measured densities, this method's mean error, and its root-mean-square error in a change, were: Young's modulus 15% high and 31% (9 cases, and 4 with no value); index 31% high and 76% (10 cases, and 7 with no value); dielectric constant κ 4% low and 23% (13 cases, and 1 with no value). Over amorphous materials of all sorts, they were 1% high and 2% for 50 bond lengths, and 1% high and 13% for 53 coordination numbers. The index did no better than predicting no change. No formation energy or thermal conductivity was compared.", "properties": {"Young's modulus": {"bar": "missed, with an error in a change of 31%, against a bar of 22% and 143% for predicting no change", "least_change_taken_as_resolved": "37%"}, "dielectric constant κ": {"bar": "missed, with an error in a change of 23%, against a bar of 15% and 40% for predicting no change", "least_change_taken_as_resolved": "27%"}, "mean bond length": {"bar": "missed, with an error in a change of 2.7% among films, against a bar of 2% and 22% for predicting no change", "least_change_taken_as_resolved": "4%"}, "mean coordination number": {"bar": "missed, with an error in a change of 13% (15% among films), against a bar of 10% and 69% for predicting no change", "least_change_taken_as_resolved": "17%"}}, "failed": {"refractive index": "an error in a change of 76%, against a bar of 3.5% and 18% for predicting no change"}}, "atoms_in_the_cell": {"C": 50, "Si": 50}, "density_g_per_cm3": 2.617, "youngs_modulus_gpa": 252.861, "mean_coordination": 3.86, "mean_bond_length_angstrom": 1.945, "formation_energy_ev_per_atom": 0.208, "pressure_gpa": -14.6, "static_dielectric_constant": 12.876, "refractive_index": 2.894, "bulk_modulus_gpa": 109.459, "shear_modulus_gpa": 113.392, "electronic_dielectric_constant": 7.987, "hse06_gap_between_levels_at_gamma_ev": 1.113, "failures": [], "structure_from_the_learned_potential": {"cubic_cell_side_angstrom": 10.835, "positions_angstrom": {"C": [[2.198, 5.987, 3.863], [3.99, 1.838, 6.37], [0.74, 0.376, 2.908], [8.887, 10.624, 6.772], [10.46, 4.559, 3.016], [0.456, 0.084, 10.512], [1.787, 2.996, 4.724], [1.125, 7.101, 1.061], [5.38, 1.659, 0.396], [5.519, 3.768, 8.702], [0.625, 3.018, 0.371], [6.861, 1.783, 3.273], [5.733, 9.733, 6.883], [9.298, 2.771, 7.352], [7.229, 6.939, 2.677], [10.185, 2.228, 8.226], [3.029, 8.42, 6.976], [3.148, 10.428, 1.137], [6.183, 6.351, 10.422], [0.045, 8.555, 4.902], [6.777, 2.048, 6.096], [5.589, 6.962, 7.819], [3.884, 1.143, 3.242], [9.666, 1.963, 4.664], [4.136, 7.41, 1.64], [9.22, 5.438, 0.554], [9.42, 8.642, 1.285], [2.748, 9.474, 4.344], [9.078, 1.958, 1.562], [6.666, 0.807, 8.756], [1.09, 0.323, 6.488], [10.413, 10.422, 9.572], [10.733, 4.972, 5.92], [8.051, 4.534, 5.004], [4.998, 7.263, 4.783], [3.28, 5.148, 6.591], [8.38, 5.594, 8.254], [7.924, 8.668, 8.926], [10.051, 6.097, 3.283], [10.459, 7.387, 9.253], [5.118, 9.318, 10.005], [5.919, 9.513, 2.43], [6.559, 4.033, 1.211], [2.006, 3.068, 8.001], [4.806, 4.018, 4.088], [3.317, 0.216, 8.874], [3.9, 4.423, 0.71], [8.736, 10.046, 3.631], [3.046, 6.683, 9.549], [8.11, 7.675, 5.805]], "Si": [[7.089, 2.25, 1.469], [10.411, 0.323, 7.807], [6.244, 7.968, 9.428], [5.26, 0.394, 9.82], [0.006, 1.261, 1.109], [4.161, 9.536, 8.152], [0.495, 3.371, 9.282], [5.508, 7.661, 2.992], [1.516, 4.242, 3.268], [1.553, 9.415, 5.773], [2.519, 1.257, 7.46], [8.643, 1.158, 3.296], [2.189, 10.183, 10.337], [4.222, 6.247, 0.073], [9.48, 8.849, 10.101], [6.214, 7.833, 6.253], [5.296, 3.451, 10.631], [4.563, 9.206, 0.992], [3.586, 2.444, 4.577], [9.035, 4.602, 6.8], [3.854, 3.587, 7.56], [0.628, 1.394, 4.712], [2.416, 6.994, 2.255], [9.095, 9.252, 5.366], [8.26, 6.299, 4.197], [3.892, 5.636, 4.866], [0.391, 6.591, 4.65], [5.489, 0.6, 5.921], [7.376, 10.197, 7.89], [6.626, 3.239, 4.622], [8.867, 7.388, 7.864], [10.449, 9.592, 3.012], [6.459, 5.512, 8.69], [3.761, 1.417, 1.386], [9.765, 3.839, 4.546], [2.555, 10.624, 2.94], [3.868, 8.605, 5.34], [9.835, 5.547, 9.586], [5.002, 4.217, 2.223], [5.587, 0.354, 3.553], [1.574, 4.115, 6.363], [3.588, 6.755, 7.803], [7.354, 5.75, 1.002], [1.523, 7.596, 10.103], [8.592, 1.549, 6.15], [10.18, 6.872, 1.535], [7.804, 8.89, 2.371], [6.445, 2.309, 7.91], [2.343, 3.37, 1.18], [9.959, 3.809, 1.343]]}}, "structure_relaxed_by_dft": {"cubic_cell_side_angstrom": 10.835, "positions_angstrom": {"C": [[2.195, 5.983, 3.848], [4.005, 1.853, 6.366], [0.73, 0.382, 2.923], [8.899, 10.621, 6.779], [10.458, 4.554, 3.011], [0.478, 0.059, 10.498], [1.79, 3.002, 4.73], [1.111, 7.104, 1.053], [5.392, 1.665, 0.394], [5.525, 3.767, 8.693], [0.613, 2.974, 0.393], [6.853, 1.789, 3.28], [5.755, 9.732, 6.896], [9.305, 2.77, 7.373], [7.226, 6.934, 2.677], [10.2, 2.203, 8.24], [3.036, 8.436, 6.975], [3.15, 10.441, 1.124], [6.178, 6.353, 10.432], [0.046, 8.569, 4.891], [6.788, 2.044, 6.095], [5.577, 6.96, 7.818], [3.87, 1.154, 3.243], [9.668, 1.966, 4.668], [4.13, 7.411, 1.638], [9.215, 5.428, 0.556], [9.406, 8.646, 1.302], [2.748, 9.478, 4.325], [9.063, 1.932, 1.569], [6.701, 0.823, 8.774], [1.101, 0.337, 6.467], [10.403, 10.423, 9.563], [10.735, 4.974, 5.921], [8.048, 4.539, 5.008], [5.005, 7.26, 4.779], [3.288, 5.151, 6.586], [8.365, 5.605, 8.259], [7.896, 8.668, 8.931], [10.044, 6.098, 3.29], [10.437, 7.419, 9.267], [5.098, 9.325, 9.991], [5.918, 9.52, 2.43], [6.565, 4.029, 1.196], [2.017, 3.064, 7.995], [4.815, 4.016, 4.077], [3.363, 0.245, 8.857], [3.892, 4.394, 0.721], [8.721, 10.053, 3.642], [3.041, 6.673, 9.553], [8.108, 7.686, 5.827]], "Si": [[7.084, 2.231, 1.469], [10.455, 0.297, 7.791], [6.225, 7.965, 9.426], [5.261, 0.415, 9.8], [10.825, 1.196, 1.131], [4.178, 9.537, 8.141], [0.508, 3.337, 9.28], [5.508, 7.662, 2.983], [1.518, 4.24, 3.275], [1.557, 9.432, 5.769], [2.529, 1.266, 7.443], [8.631, 1.162, 3.31], [2.24, 10.224, 10.281], [4.227, 6.254, 0.074], [9.427, 8.886, 10.12], [6.206, 7.838, 6.259], [5.312, 3.463, 10.626], [4.559, 9.21, 0.997], [3.592, 2.457, 4.58], [9.051, 4.6, 6.825], [3.861, 3.588, 7.556], [0.635, 1.389, 4.724], [2.4, 7.02, 2.255], [9.088, 9.263, 5.373], [8.255, 6.306, 4.214], [3.893, 5.63, 4.852], [0.389, 6.594, 4.652], [5.493, 0.595, 5.94], [7.395, 10.202, 7.9], [6.633, 3.233, 4.622], [8.835, 7.402, 7.857], [10.442, 9.599, 3.022], [6.458, 5.519, 8.695], [3.771, 1.41, 1.378], [9.753, 3.846, 4.543], [2.544, 10.629, 2.926], [3.832, 8.563, 5.307], [9.82, 5.571, 9.587], [5.013, 4.187, 2.213], [5.579, 0.351, 3.545], [1.579, 4.12, 6.364], [3.594, 6.736, 7.803], [7.358, 5.759, 1.007], [1.52, 7.616, 10.097], [8.612, 1.554, 6.162], [10.175, 6.863, 1.542], [7.802, 8.882, 2.388], [6.451, 2.313, 7.907], [2.335, 3.347, 1.172], [9.941, 3.789, 1.351]]}}, "run_times": ["melt and quenches on learned NEPs in LAMMPS, and an anneal on PET-MAD-S 1.6, 6 runs (100 atoms): 2,652 to 6,250 s each on 4 vCPUs (AMD EPYC, Intel Xeon).", "r²SCAN+rVV10 relaxation in VASP, 6 runs (100 atoms): 205 to 890 s each on 16 vCPUs (AMD EPYC, Intel Xeon).", "r²SCAN response to a field in VASP, 3 runs (100 atoms): 686 to 923 s each on 16 vCPUs (AMD EPYC, Intel Xeon).", "r²SCAN+rVV10 force constants in VASP, 3 runs (100 atoms): 336 to 644 s each on 16 vCPUs (AMD EPYC, Intel Xeon).", "r²SCAN+rVV10 elastic constants in VASP, 6 runs (100 atoms): 518 to 1,117 s each on 16 vCPUs (AMD EPYC, Intel Xeon).", "HSE06 levels in VASP, 4 runs (100 atoms): 75 to 1,003 s each on 16 vCPUs (AMD EPYC, Intel Xeon).", "r²SCAN optical spectrum in VASP, 4 runs (100 atoms): 268 to 533 s each on 16 vCPUs (AMD EPYC, Intel Xeon).", "r²SCAN response to a field in VASP, with no result: 80 s on 16 vCPUs (AMD EPYC)."]}